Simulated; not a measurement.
{"formula": "TlAc2PuO8", "space_group": "P2/m", "property": "Bader charges", "method": {"name": "r²SCAN, with Bader's analysis of the density", "program": "our DFT code", "known_error": "In our tests on over 100 crystals, our DFT code's and VASP's mean charges of an element differed by 0.01 e in the median, and by about 0.3 e at most, in perchlorates, where our DFT code's match a calculation with all the electrons."}, "notes": ["Sites are numbered by element in the order of the structure's list, and are given only where an element's atoms differ by 0.05 e or more.", "A Bader charge is not an oxidation state: in a salt it's usually smaller, and in an alloy it also counts how the atoms share the space.", "Our own script averages the atoms' charges, and gives any maximum of the density on a bond between two like atoms of a non-metal or metalloid to those atoms.", "The values leave out spin–orbit coupling.", "The remaining notes are on the crystal's structure and ground state.", "A partly filled 5f shell has several states in r²SCAN, and a calculation can end in one that is up to 0.1 eV per atom above the lowest, with another gap and another ranking of the magnetic orders.", "r²SCAN puts the filled 5f levels of plutonium too high and the empty ones too low, so the real gap may be much wider than r²SCAN's, as it was by 1.5 to 2 eV in our tests of three dioxides.", "With spin–orbit coupling a gap in r²SCAN is usually too narrow, so it needn't be nearer the real one than the gap without.", "r²SCAN can choose the wrong magnetic order, or give one to a crystal that really has none."], "caution": "The crystal's structure or ground state is in some doubt; see the notes after the results.", "structure": {"cell": {"a": 4.371, "b": 8.07, "c": 5.542, "beta": 98.35}, "sites": [["Tl", "1a", 0, 0, 0], ["Ac", "2l", 0.5, 0.2583, 0.5], ["Pu", "1b", 0, 0.5, 0], ["O", "2m", 0.3643, 0, 0.2546], ["O", "2n", 0.3985, 0.5, 0.2112], ["O", "4o", 0.0735, 0.3057, 0.7733]], "relaxed_in": "r²SCAN", "starting_structure": "a calculated one from the Alexandria database"}, "values": {"mean_charges_e": {"Tl": 1.53, "Ac": 2.35, "Pu": 2.75, "O": -1.12}, "charges_of_unlike_sites_e": {"O1": -1.17, "O2": -1.06, "O3": -1.13}, "mean_basin_volumes_Å3": {"Tl": 20.1, "Ac": 21.5, "Pu": 13.1, "O": 14.6}}, "ground_state": {"method": "r²SCAN", "program": "our DFT code", "energy_above_hull_meV_per_atom": 47, "magnetic_order": "antiferromagnetic", "kind_of_order_is_decided_in_this_method": false}, "notes_on_the_results": {"notes": ["The remaining notes are on the crystal's structure and ground state.", "The ground state's moments on plutonium are the spins alone, without the orbital moments that spin–orbit coupling brings. The real moments on plutonium, and their order, may be quite different, or they may vanish.", "The magnetic order is undecided, since the lowest states are too close to rank with confidence.", "The gap depends on the order: in r²SCAN and on the same k-points, another state, with a net moment of 1.0 μB per formula unit, has a gap that is 0.12 eV narrower."]}, "run_times": {"this_property": ["Our DFT code, r²SCAN single point with Bader charges (24 atoms, 120 k-points, spin-polarised): 40 s on 16 vCPUs (Intel Xeon)."]}}